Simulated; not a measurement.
{"material": "amorphous Ti₇₉Pb₂₁ oxide", "family": "optical oxide films and glasses", "design": {"base": "Ti", "second": "Pb", "second_percent": 21, "third": null, "third_percent": 0, "fourth": null, "fourth_percent": 0}, "nominal_atomic_percent": {"O": 64.16, "Pb": 7.53, "Ti": 28.32}, "method": "One cell of this glass, which learned potentials quenched from the melt and DFT then relaxed. One cell's values scatter about the glass's. Springs kept the hot anions from pairing. So fast a quench leaves more disorder than a real glass has, and the composition may really crystallise or unmix. VASP then calculated the cells in r²SCAN+rVV10 at one k-point, without spin. A learned potential proposes how the ions follow a strain or a field, and directions in which it slides are pinned. That can leave one cell's modulus a fifth too high. The moduli are Voigt's averages, an upper bound. Neighbours are counted within 1.32 times the cation's usual distance to its three nearest anions, and their means are over the cations. The mean bond length averages each kind of bond's median. The formation energy is from the elements' crystals and molecules, with no correction. The electrons' responses are plain r²SCAN's. The spectrum is of independent electrons on a finer mesh, with the empty bands raised by HSE06's shift. Tauc's line is fitted where α is 30,000 to 200,000 per cm, and no gap is given where it ends well below the cells' lowest transitions. The index is at 633 nm, from ε∞ in a finite field, with that spectrum's dispersion.", "check_against_measurements": {"summary": "Against measurements on dense films and bulk glasses of oxides and oxynitrides, this method's mean error, and its root-mean-square error in a change, were: density 1% low and 5% (45 cases); Young's modulus 18% low and 21% (29 cases); index 1% high and 3% (34 cases); dielectric constant κ 3% low and 37% (76 cases); Tauc gap 13% low and 23% (31 cases, and 1 with no value). Over amorphous materials of all sorts, they were 1% high and 2% for 50 bond lengths, and 1% high and 13% for 53 coordination numbers. No formation energy or thermal conductivity was compared.", "properties": {"density": {"bar": "met", "least_change_taken_as_resolved": "12%"}, "Young's modulus": {"bar": "missed, with an error in a change of 21% (23% among films), against a bar of 11% and 64% for predicting no change", "least_change_taken_as_resolved": "26%"}, "refractive index": {"bar": "missed, with an error in a change of 4.1% among films, against a bar of 3.5% and 19% for predicting no change", "least_change_taken_as_resolved": "7%"}, "dielectric constant κ": {"bar": "missed, with an error in a change of 37% (45% among films), against a bar of 15% and 90% for predicting no change", "least_change_taken_as_resolved": "57%"}, "Tauc gap": {"bar": "missed, with an error in a change of 23%, against a bar of 9% and 39% for predicting no change", "least_change_taken_as_resolved": "26%"}, "mean bond length": {"bar": "missed, with an error in a change of 2.7% among films, against a bar of 2% and 22% for predicting no change", "least_change_taken_as_resolved": "4%"}, "mean coordination number": {"bar": "missed, with an error in a change of 13% (15% among films), against a bar of 10% and 69% for predicting no change", "least_change_taken_as_resolved": "17%"}}}, "atoms_in_the_cell": {"O": 63, "Pb": 7, "Ti": 28}, "density_g_per_cm3": 5.028, "youngs_modulus_gpa": 91.244, "mean_coordination": 5.771, "mean_bond_length_angstrom": 2.081, "formation_energy_ev_per_atom": -3.043, "static_dielectric_constant": 28.294, "refractive_index": 2.394, "tauc_gap_ev": 3.724, "bulk_modulus_gpa": 81.374, "shear_modulus_gpa": 34.743, "electronic_dielectric_constant": 5.371, "hse06_gap_between_levels_at_gamma_ev": 3.722, "failures": [], "structure_from_the_learned_potential": {"cubic_cell_side_angstrom": 10.803, "positions_angstrom": {"O": [[7.66, 0.859, 1.002], [1.154, 3.425, 10.71], [3.139, 6.382, 9.169], [1.975, 1.818, 8.442], [2.823, 9.114, 1.057], [9.951, 1.096, 2.864], [6.009, 5.191, 4.728], [10.401, 2.58, 8.254], [8.706, 4.802, 4.402], [2.21, 4.03, 7.435], [9.381, 9.999, 5.045], [7.833, 7.974, 6.125], [7.371, 6.965, 3.498], [5.845, 2.973, 0.518], [4.175, 8.189, 7.804], [9.927, 2.203, 5.176], [7.019, 7.734, 9.113], [3.338, 4.248, 3.028], [1.491, 3.358, 5.117], [1.333, 0.965, 6.14], [2.025, 1.245, 3.593], [9.782, 7.606, 7.905], [8.105, 3.32, 2.285], [4.998, 7.926, 10.574], [7.824, 0.968, 6.102], [0.113, 3.64, 2.707], [6.191, 9.931, 7.392], [1.23, 5.84, 4.106], [3.609, 5.358, 5.49], [9.93, 7.432, 4.576], [8.657, 9.351, 2.519], [5.434, 8.955, 2.317], [5.858, 3.408, 3.205], [5.07, 0.902, 2.168], [3.386, 7.26, 3.071], [10.686, 4.651, 6.5], [1.439, 6.623, 7.045], [6.059, 6.319, 7.302], [7.144, 0.972, 3.542], [0.326, 10.607, 9.07], [4.122, 10.482, 4.461], [8.682, 9.842, 10.468], [5.725, 5.302, 9.638], [0.101, 9.745, 0.957], [4.209, 2.455, 5.306], [9.512, 7.4, 10.471], [3.724, 5.919, 0.945], [9.699, 6.21, 2.162], [6.435, 5.515, 1.604], [3.581, 3.862, 10.315], [5.152, 0.647, 9.373], [8.703, 5.383, 8.01], [1.507, 9.145, 6.88], [1.026, 8.25, 9.565], [3.611, 0.362, 6.992], [8.877, 9.922, 7.956], [2.828, 9.822, 9.039], [1.839, 0.826, 0.094], [9.387, 4.424, 0.23], [9.95, 1.605, 0.249], [0.554, 5.566, 9.493], [6.805, 9.537, 4.637], [1.309, 5.904, 1.113]], "Pb": [[7.603, 0.876, 9.493], [7.439, 7.872, 0.745], [3.162, 2.043, 1.472], [4.141, 2.822, 8.334], [0.699, 9.075, 4.691], [5.229, 7.306, 5.382], [8.446, 3.612, 6.465]], "Ti": [[4.564, 4.015, 4.397], [2.319, 5.186, 10.377], [5.209, 6.968, 8.94], [7.781, 6.966, 7.68], [0.616, 1.987, 9.883], [4.604, 10.223, 8.221], [4.153, 7.992, 1.408], [7.138, 4.918, 3.231], [8.747, 0.843, 4.485], [5.251, 4.705, 0.415], [8.235, 8.341, 4.136], [7.766, 9.964, 6.528], [0.515, 2.32, 3.918], [9.666, 3.084, 1.395], [2.307, 7.887, 8.237], [10.316, 5.984, 0.373], [6.588, 2.007, 1.932], [10.149, 5.772, 3.808], [1.601, 9.824, 10.714], [1.701, 10.753, 7.759], [9.353, 10.629, 1.392], [1.891, 5.144, 5.931], [10.523, 5.908, 7.909], [9.909, 9.01, 9.253], [2.493, 5.815, 2.625], [0.896, 2.749, 7.002], [5.636, 10.417, 3.424], [3.128, 1.011, 5.161]]}}, "structure_relaxed_by_dft": {"cubic_cell_side_angstrom": 10.785, "positions_angstrom": {"O": [[8.005, 1.339, 1.084], [1.319, 3.436, 10.699], [3.115, 6.309, 9.185], [2.047, 1.788, 8.449], [2.85, 8.994, 1.077], [9.899, 1.097, 2.965], [6.006, 5.028, 4.63], [10.439, 2.529, 8.354], [8.679, 4.958, 4.517], [2.273, 4.005, 7.422], [9.34, 10.028, 5.097], [7.876, 7.995, 6.075], [7.293, 7.02, 3.512], [6.141, 2.955, 0.253], [4.151, 8.085, 7.771], [9.802, 2.217, 5.21], [6.997, 7.714, 9.096], [3.023, 4.174, 3.068], [1.417, 3.333, 5.168], [1.301, 0.962, 6.17], [1.935, 1.228, 3.632], [9.79, 7.639, 7.906], [7.973, 3.454, 2.522], [4.99, 7.825, 10.577], [7.726, 0.978, 6.149], [10.738, 3.606, 2.731], [6.078, 9.702, 7.192], [1.154, 5.839, 4.133], [3.582, 5.315, 5.407], [9.925, 7.515, 4.394], [8.618, 9.438, 2.531], [5.443, 8.929, 2.313], [5.469, 3.66, 2.648], [5.169, 0.871, 1.958], [3.449, 7.173, 3.125], [10.68, 4.59, 6.613], [1.426, 6.578, 7.051], [6.1, 6.29, 7.252], [7.026, 1.123, 3.551], [0.352, 10.551, 9.055], [4.091, 10.505, 4.341], [8.692, 9.938, 10.532], [5.682, 5.259, 9.614], [0.184, 9.685, 1.007], [4.236, 2.437, 5.112], [9.506, 7.331, 10.467], [3.674, 5.828, 1.004], [9.437, 6.069, 2.108], [6.493, 5.688, 1.473], [3.69, 3.792, 10.385], [5.322, 0.566, 9.243], [8.69, 5.418, 8.023], [1.542, 9.107, 6.87], [1.034, 8.219, 9.563], [3.614, 0.348, 6.933], [8.755, 9.898, 8.042], [2.875, 9.755, 9.015], [1.987, 0.756, 0.048], [9.374, 4.189, 0.262], [10.257, 1.5, 0.412], [0.541, 5.502, 9.519], [6.818, 9.621, 4.585], [1.212, 5.911, 1.146]], "Pb": [[7.658, 1.08, 9.514], [7.403, 7.902, 0.751], [3.112, 2.036, 1.523], [4.204, 2.843, 8.352], [0.713, 9.147, 4.684], [5.237, 7.304, 5.359], [8.368, 3.674, 6.452]], "Ti": [[4.462, 4.027, 4.253], [2.357, 5.134, 10.441], [5.224, 6.903, 8.926], [7.786, 6.995, 7.646], [0.713, 1.987, 9.901], [4.621, 10.156, 8.149], [4.182, 7.887, 1.445], [7.123, 5.081, 3.138], [8.635, 0.868, 4.521], [5.345, 4.583, 0.445], [8.231, 8.409, 4.102], [7.737, 9.951, 6.55], [0.409, 2.314, 3.941], [9.445, 2.883, 1.486], [2.312, 7.824, 8.239], [10.225, 5.847, 0.387], [6.532, 2.151, 1.942], [10.075, 5.783, 3.747], [1.683, 9.756, 10.699], [1.72, 10.719, 7.746], [9.464, 10.618, 1.374], [1.859, 5.11, 5.915], [10.522, 5.906, 7.955], [9.896, 8.991, 9.271], [2.408, 5.807, 2.644], [0.925, 2.746, 7.057], [5.632, 10.438, 3.356], [3.107, 1.011, 5.128]]}}, "run_times": ["melt and quench on the learned potential PET-MAD-S 1.6 (with VASP's single points, to correct its pressure), 6 runs (98 to 100 atoms): 5,068 to 8,589 s each on 4 vCPUs (AMD EPYC).", "r²SCAN+rVV10 relaxation in VASP, 6 runs (98 to 100 atoms): 450 to 8,115 s each on 16 vCPUs (AMD EPYC, Intel Xeon).", "r²SCAN response to a field in VASP, 4 runs (98 to 100 atoms): 913 to 2,374 s each on 16 vCPUs (AMD EPYC, Intel Xeon).", "r²SCAN response to a field in VASP (again, by damped steps, as the Born charges had missed their sum rule), 4 runs (98 to 100 atoms): 1,455 to 3,698 s each on 16 vCPUs (AMD EPYC, Intel Xeon).", "r²SCAN+rVV10 force constants in VASP, 4 runs (98 to 100 atoms): 1,019 to 1,418 s each on 16 vCPUs (AMD EPYC, Intel Xeon).", "r²SCAN+rVV10 elastic constants in VASP, 5 runs (98 to 100 atoms): 1,199 to 2,911 s each on 16 vCPUs (AMD EPYC).", "HSE06 levels in VASP, 4 runs (98 to 100 atoms): 253 to 698 s each on 16 vCPUs (AMD EPYC, Intel Xeon).", "r²SCAN optical spectrum in VASP, 4 runs (98 to 100 atoms): 583 to 1,404 s each on 16 vCPUs (AMD EPYC).", "r²SCAN+rVV10 elastic constants in VASP, with no result: 2,023 s on 16 vCPUs (AMD EPYC)."]}